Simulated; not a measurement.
{"formula": "CrAl3", "space_group": "C2/m", "property": "orbital make-up of the electronic states", "method": {"name": "r²SCAN, with Löwdin's projections of the states", "program": "our DFT code", "known_error": "In our tests on 61 crystals, our DFT code and VASP agreed within 0.05 eV on a centre and 1 point on a share nine times in ten, but another choice of orbitals often changes a share by 10 to 60% of itself, and typically moves a centre by 0.1 eV, or by 0.3 for an early metal's d and 0.7 for a metal's p."}, "notes": ["Our DFT code projects the states on free atoms' orbitals, made orthogonal by Löwdin's method, and our own script averages over energy, so counts and shares are approximate.", "A shell's centre is the mean energy of the middle 80% of its filled states, over all its element's atoms, and its marks are the means around their 10% and 90% points. Its count includes its share of the bonds, so a formally empty shell has one too.", "Energies are from the Fermi level, and states are counted down to −17 eV. A shell may have gaps between its marks, so its centre is a mean and needn't be a level. Weight in a distant band can pull a mark far out, and the centre too.", "Densities of states are of both spins, and are converged to about 5%, except beside narrow peaks and in dips. Those at the Fermi level are averaged over about 0.1 eV, so beside a steep edge they take in its tail.", "The rest of the states lies in shells that aren't named, such as most elements' outer s, or in no orbital, as between the atoms. Most metals' empty p shells aren't projected on, so their neighbours' counts and shares take in part of that weight.", "The remaining notes are on the crystal's structure and ground state.", "r²SCAN puts the magnetic metals Cr, Fe and Co too low in energy beside many of their compounds, so one that has been made can seem unstable, most of all where that element is among its competing phases.", "r²SCAN can give a metal moments that are too large, or that the real one lacks, and can choose the wrong order."], "caution": "The crystal's structure or ground state is in some doubt; see the notes after the results.", "values": {"filled_shells": {"Cr 3d": {"electrons_per_atom": 5.3, "centre_eV": -1.81, "lower_mark_eV": -4.1, "upper_mark_eV": -0.5}, "Al 3p": {"electrons_per_atom": 2.2, "centre_eV": -4.07, "lower_mark_eV": -8.3, "upper_mark_eV": -0.9}}, "states_at_the_fermi_level_per_eV_per_atom": 0.38, "mean_states_per_eV_per_atom_in_ranges_from_the_fermi_level": {"−1.5 to 0 eV": 0.64, "−0.3 to 0 eV": 0.44, "0 to 0.3 eV": 0.36, "0 to 1.5 eV": 0.36}, "shares_at_the_fermi_level_percent": {"Cr 3d": 47, "Al 3p": 37, "the rest": 16}, "states_at_the_fermi_level_per_eV_per_atom_of_its_element": {"Cr 3d": 0.72, "Al 3p": 0.19}}, "structure": {"cell": {"a": 16.126, "b": 3.777, "c": 8.026, "beta": 104.37}, "sites": [["Cr", "4i", 0.0676, 0, 0.1641], ["Cr", "4i", 0.3108, 0, 0.2791], ["Al", "4i", 0.0638, 0, 0.665], ["Al", "4i", 0.1876, 0, 0.9679], ["Al", "4i", 0.1885, 0, 0.472], ["Al", "4i", 0.3118, 0, 0.7826], ["Al", "4i", 0.4353, 0, 0.5935], ["Al", "4i", 0.4394, 0, 0.0892]], "relaxed_in": "r²SCAN", "starting_structure": "a guess, made by putting other elements into another crystal's structure, and relaxing or resizing it with learned potentials"}, "ground_state": {"method": "r²SCAN", "program": "our DFT code", "energy_above_hull_meV_per_atom": 56, "magnetic_order": "antiferromagnetic"}, "notes_on_the_results": {"notes": ["Within 1.5 eV of the Fermi level the density of states, per eV and atom and averaged over about 0.1 eV, is highest (0.88) at −1.35 eV. It stays above half of that from −2.93 to −0.18 eV, which reaches beyond those 1.5 eV. Within 1.5 eV of the Fermi level it is lowest (0.29) at +0.70 eV.", "The remaining notes are on the crystal's structure and ground state.", "The crystal lies 56 meV per atom above another structure of this formula, one from the Materials Project in space group I4/mmm."]}, "run_times": {"this_property": ["Our DFT code, r²SCAN single point with density of states (32 atoms, 150 k-points, 765-point k-mesh for the density of states, spin-polarised): 5.0 min on 16 vCPUs (Intel Xeon)."]}}